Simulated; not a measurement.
{"formula": "Ir2TiAl", "space_group": "I4/mmm", "property": "Raman spectrum", "method": {"name": "harmonic modes at Γ, from force constants by perturbation theory in r²SCAN", "program": "The DFT code, with our own scripts for the modes and their symmetries", "known_error": "In our tests on 8 metals, half of 23 measured Raman lines were met within 2.1%, but three were 13 to 15% off."}, "notes": ["The lines' areas aren't calculated.", "The k-points can move a metal's low modes far: in our tests a denser mesh raised one by half in one metal, and made a large imaginary one real in another.", "The values leave out spin–orbit coupling."], "caution": "Some of these results are doubtful; see the notes after them.", "structure": {"cell": {"a": 4.109, "c": 6.745}, "sites": [["Ir", "4d", 0, 0.5, 0.25], ["Ti", "2a", 0, 0, 0], ["Al", "2b", 0, 0, 0.5]], "relaxed_in": "r²SCAN", "starting_structure": "a calculated one from the Open Quantum Materials Database"}, "values": {"lines_allowed_by_symmetry": 2, "strongest_line_cm-1": null, "strongest_line_percent_of_area": null, "strongest_line_efficiency_1e-9_per_cm_per_sr": null, "total_efficiency_1e-9_per_cm_per_sr": null, "lines": [{"frequency_cm-1": 126, "symmetry": "B1g", "kinetic_energy_and_motion": "Ir 100%"}, {"frequency_cm-1": 178, "symmetry": "Eg", "kinetic_energy_and_motion": "Ir 100%"}], "optical_modes_by_where_symmetry_allows_them": {"Raman": "B1g + Eg", "infrared": "2A2u + 2Eu"}}, "ground_state": {"method": "r²SCAN", "program": "dft", "energy_above_hull_meV_per_atom": 0, "magnetic_order": "none"}, "notes_on_the_results": {"notes": ["In r²SCAN the crystal has no gap, so any laser would be in resonance.", "A separate calculation of its harmonic spectrum, by frozen waves, found no imaginary mode at its own wavevectors."]}, "run_times": {"this_property": ["r²SCAN DFPT Γ-point phonons with their ground state (4 atoms, 3,888 k-points): 1.9 min on 16 vCPUs (AMD EPYC)."]}}